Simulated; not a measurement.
{"formula": "PbTi3O7", "space_group": "P2_1/m", "property": "point defect", "of": {"defect": "Ti on Pb's site"}, "method": {"name": "DD-RSH-CAM supercell at one k-point, with the atoms held where r²SCAN left them after a search in PBEsol, and corrected for its size", "program": "Our DFT code for the hybrid's energies, with VASP 6.6.1 for the search and the defect's orbitals, our DFT code for the band gap and the permittivities, and pydefect 0.10.1 for the correction", "known_error": "This sort of defect wasn't checked systematically, but donors' levels deeper than 0.1 eV were 0.4 eV from measured ones on average, and anion vacancies' 0.2 eV. Those checks against measurement, and any on this hybrid's levels in the notes, took its energies from VASP, and weren't repeated with our DFT code's, which are used here."}, "notes": ["Charges from +2 to 0 were calculated, in a supercell of 88 atoms whose images lie 10.1 Å apart. There, at one mean-value k-point, away from Γ, VASP relaxed eight defect structures with PBEsol, and then, with r²SCAN, the best at each charge that the defect held. A relaxation stops, often at its first step in the second functional, once it is predicted to gain under 4 meV more in the first or 8 meV in the second, and that gain is counted. One that runs out of steps may have up to 50 meV left. The size correction (after Kumagai and Oba) uses a static permittivity of 32 to 65 by axis.", "Where Ti has a partly filled d or f shell, its levels are less sure, since its structures and spins are r²SCAN's, and a hybrid too can misplace such a shell.", "The remaining notes are on the crystal's structure and ground state.", "The gap in r²SCAN is typically 20 to 30% too narrow, by our tests."], "caution": "Some of these results are doubtful; see the notes after them.", "values": {"host_band_gap_eV": 4.02, "stable_charges": [2, 1, 0], "further_charges_may_be_stable": true, "transition_levels": [{"charges": "+2/+1", "above_valence_band_eV": 2.54, "below_conduction_band_eV": 1.47}, {"charges": "+1/0", "above_valence_band_eV": null, "below_conduction_band_eV": null}]}, "structure": {"cell": {"a": 6.608, "b": 3.805, "c": 10.756, "beta": 98.2}, "sites": [["Pb", "2e", 0.0043, 0.25, 0.1503], ["Ti", "2e", 0.2537, 0.25, 0.6553], ["Ti", "2e", 0.5516, 0.25, 0.8986], ["Ti", "2e", 0.6942, 0.25, 0.5653], ["O", "2e", 0.2505, 0.25, 0.8237], ["O", "2e", 0.3556, 0.25, 0.4788], ["O", "2e", 0.4739, 0.25, 0.0732], ["O", "2e", 0.566, 0.25, 0.7143], ["O", "2e", 0.7444, 0.25, 0.383], ["O", "2e", 0.8324, 0.25, 0.9443], ["O", "2e", 0.9552, 0.25, 0.6291]], "relaxed_in": "r²SCAN", "starting_structure": "a calculated one from the Materials Project"}, "ground_state": {"method": "r²SCAN", "program": "our DFT code", "energy_above_hull_meV_per_atom": 0, "magnetic_order": "none"}, "notes_on_the_results": {"notes": ["VASP then ran DD-RSH-CAM on two of the defect's structures and on the perfect cell, with the atoms held. Those are the states that were stable in r²SCAN or might become so, and the hybrid hasn't tested any other charge. The valence-band top is the perfect cell's highest level, moved by r²SCAN's step from its k-point to the true top, and the gap of 4.0 eV is DD-RSH-CAM's by our DFT code. These values leave out spin–orbit coupling, which hardly changes the ground state's gap. DD-RSH-CAM's share of exact exchange falls from 100% at short range to 17% at long range, which is the inverse of the crystal's electronic permittivity, and is half way between at 0.3 Å. Where a band edge is made of d levels whose shell isn't full, DD-RSH-CAM's gap can be far too wide: by 1 to 3 eV in the monoxides from MnO to NiO (Liu et al., 2020, J. Phys.: Condens. Matter 32, 015502). In our tests it is 0.7 eV too wide in TiO₂, whose shell is empty, and in LiCoO₂, whose cobalt has no moment, it is 6.5 eV where HSE06 gives 4.2. Our DFT code then ran each of VASP's DD-RSH-CAM supercells again, with its own PAW files, starting from VASP's spins, and sought no other spin. The hybrid's energies and forces, the potentials for its size corrections and the perfect cell's levels are all our DFT code's. VASP's runs give only the shapes and heights of the defect's orbitals, which decide whether a state counts, and the atoms' shares of the spin.", "As the Fermi level rises through the gap, the defect's charge goes from +2 to +1, then 0. (+2/+1) lies 2.54 eV above the valence-band top and 1.47 eV below the conduction-band bottom. (+1/0) isn't settled: at a charge of 0, a further electron may well be held like the one before it, but this method can't show by how much. It isn't known whether the defect can turn negative.", "Counting from the valence-band top, the study from r²SCAN's energies, in HSE06's gap of 3.3 eV, has (+2/+1) at 2.86 eV; (+1/0) not settled. That puts (+2/+1) 0.45 eV below HSE06's conduction-band bottom. That study's energy at a charge of +1 isn't plain r²SCAN's, whose self-interaction tends to spread a carrier. The trapped electron's energy is taken from its orbital, as calculated in the same structure without that carrier. That study's figures are by VASP.", "At a charge of +2, it has 5 O at 1.76 to 2.20 Å, where Pb had 5 O at 2.34 to 2.58 Å, and lies 0.6 Å off the site. At a charge of +1, with one unpaired electron and 95% of the atoms' spin on one Ti, it has 5 O at 1.90 to 2.27 Å, where Pb had 5 O at 2.34 to 2.58 Å, and lies 0.4 Å off the site.", "At a charge of +2, DD-RSH-CAM leaves a force of 1.1 eV/Å, net of any in the perfect cell, on an atom, so that state might gain up to some tenths of an eV by relaxing. With self-interaction taken out, the study in r²SCAN traps an electron 0.45 eV from the conduction-band bottom, at a charge of +1. Methods can differ by half an eV or more on such a carrier, even on one structure.", "Places off the site weren't searched at a charge of +2, and so small an ion may lie lower at one. Only the nearest neighbours are listed, so longer bonds may be left out."]}, "run_times": {"this_property": ["Our DFT code, r²SCAN DFPT permittivity and Born charges with their ground state (22 atoms, 60 k-points, further k-points of its own for the field's response): 40 s on 4 vCPUs (AMD EPYC 9R45).", "Our DFT code, RPA@r²SCAN dielectric matrix at one q-point with its ground state (22 atoms, 2 k-points, 1,117 empty bands, 150 eV screening cutoff): 21 s on 16 vCPUs (AMD EPYC).", "Our DFT code, DD-RSH-CAM single point (22 atoms, 36 k-points): 2.7 min on 16 vCPUs (Intel Xeon).", "Our DFT code, DD-RSH-CAM's screened stand-in single point with band energies (22 atoms, 36 k-points, bands at 5 k-points): 3.0 min on 16 vCPUs (AMD EPYC).", "Our DFT code, r²SCAN single point (22 atoms, 36 k-points): 9 s on 4 vCPUs (AMD EPYC).", "Our DFT code, HSE06 single point with band energies (22 atoms, 36 k-points, bands at 5 k-points): 2.2 min on 16 vCPUs (AMD EPYC).", "Our DFT code, r²SCAN single point with band energies (22 atoms, 80 k-points, bands at 4 k-points): 13 s on 4 vCPUs (AMD EPYC).", "Our DFT code, r²SCAN DFPT Γ-point phonons, permittivity and Born charges with their ground state (22 atoms, 60 k-points, further k-points of its own for the field's response): 64 s on 16 vCPUs (AMD EPYC).", "pydefect, finite-size charge corrections, 16 runs: 2 to 7 s each on 4 vCPUs, summing to 65 s.", "Our DFT code, DD-RSH-CAM single point of a supercell, 3 runs (88 atoms, 1 k-point): from 8.2 min to 53 min (spin-polarised) on 4 vCPUs (Intel Xeon), summing to 73 min.", "Its runs, timed or not, include those on the perfect crystal, and the semilocal search for the defect's structures."]}}